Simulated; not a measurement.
{"formula": "Ba3Sr2", "space_group": "R-3m", "property": "Bader charges", "method": {"name": "r²SCAN, with Bader's analysis of the density", "program": "our DFT code", "known_error": "In our tests on over 100 crystals, our DFT code's and VASP's mean charges of an element differed by 0.01 e in the median, and by about 0.3 e at most, in perchlorates, where our DFT code's match a calculation with all the electrons."}, "notes": ["A Bader charge is not an oxidation state: in a salt it's usually smaller, and in an alloy it also counts how the atoms share the space.", "Our own script averages the atoms' charges, and gives any maximum of the density on a bond between two like atoms of a non-metal or metalloid to those atoms.", "Electrons between the atoms, as in an electride, count as an atom's unless the density has a maximum there."], "caution": "The crystal's structure or ground state is in some doubt; see the notes after the results.", "structure": {"cell": {"a": 4.507, "c": 54.888}, "sites": [["Ba", "3a", 0, 0, 0], ["Ba", "6c", 0, 0, 0.202], ["Sr", "6c", 0, 0, 0.3992]], "relaxed_in": "r²SCAN", "starting_structure": "a calculated one from the Alexandria database"}, "values": {"mean_charges_e": {"Ba": 0.23, "Sr": -0.33}, "mean_basin_volumes_Å3": {"Ba": 60.3, "Sr": 69.7}, "electrons_outside_the_atoms_per_formula_unit": 0.05}, "ground_state": {"method": "r²SCAN", "program": "our DFT code", "energy_above_hull_meV_per_atom": 13, "magnetic_order": "antiferromagnetic"}, "notes_on_the_results": {"notes": ["The density has maxima away from the nuclei, whose 0.05 electrons per formula unit belong to no atom.", "The remaining notes are on the crystal's structure and ground state.", "DFT often gives a metal weak moments that the real one lacks, so this one's may not be real."]}, "run_times": {"this_property": ["Our DFT code, r²SCAN single point with Bader charges, 2 runs (10 atoms, 169 k-points, spin-polarised): 1.7 to 5.1 min each on 16 vCPUs (AMD EPYC)."]}}